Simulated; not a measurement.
{"material": "amorphous La₀.₈Dy₀.₂O₁.₅ on GaN", "family": "amorphous insulators on GaN and silicon carbide", "design": {"channel": "GaN", "host": "La", "guest": "Dy", "share": 0.2, "nitrogen": 0}, "what": "one cell of amorphous La₀.₈Dy₀.₂O₁.₅", "formula": "Dy7La29O54", "method": "Quenched from the melt with the learned potential PET-MAD, which also gave the vibrations, and relaxed with its cell in r²SCAN (our DFT code). The gap with vibrations is from one snapshot, so its difference from the gap at rest is noisy. A gap is at Γ. It passes over one filled level for every 20 anions, and up to as many empty ones that are spread over fewer than ten atoms. The optical permittivity is from r²SCAN in VASP.", "check_against_measurements": {"summary": "Barriers for holes were compared with 18 photoemission values from three groups, mostly of simple oxides on GaN. A change of insulator within one group's values was 0.63 eV off, against 1.03 eV for predicting no change, but among the metal oxides alone it was hardly better than predicting no change. Barriers for electrons failed the same check (1.6 eV off, no better than no change), and oxynitrides, the interface's own dipole and the other properties are unchecked.", "properties": {"barrier for holes": {"bar": "missed, with an error in a change of 0.63 eV, where 0.5 was allowed and predicting no change gives 1.03", "least_change_taken_as_resolved": "0.65 eV"}}, "failed": {"barrier for electrons": "an error in a change of 1.63 eV, against a bar of 0.50 and 1.60 for predicting no change"}}, "known_limit": "Against 12 measured cases on GaN and SiC, ten of this method's conduction edges were within about 0.8 eV, as often high as low. MgO's was about 3 eV too low, and that of an oxide of Al and Ti 1.5 eV too high. So a change in the barrier for electrons between insulators was no better than predicting none. Where our DFT code holds a lanthanide's 4f shell in the core, it uses pslibrary's PAW files with an added f projector. That projector was set by agreement with VASP, so a repeat in VASP isn't wholly independent.", "caveats": ["The learned potential treated Dy as Y. DFT has Dy with its 4f shell in the core, so the edges leave out any 4f levels.", "By our own rule, a cell is partly crystallised if its cations' strongest Bragg peak is over half a perfect crystal's. Glassy ones have 0.15 to 0.4 of it, and some lie between.", "The hybrid's gaps of these glasses can miss those of real films by about 2 eV either way. Silica's is 9.9 eV against a measured 8.9 (Afanas'ev and Stesmans, 2000), and MgO's barriers on GaN are 2.3 eV for holes and 0.1 for electrons, against a measured 1.2 and 2.8 (Supardan and colleagues, 2019)."], "quench_ps": 13.8, "partly_crystallised": false, "density_g_cm3": 6.41, "optical_permittivity_zz": 4.207, "gap_ev": {"r2scan": 3.612, "hse06": 4.588, "dielectric_dependent_pbe0": 5.219, "dielectric_dependent_pbe0_with_vibrations": 5.013}, "cations": {"Dy": {"anions_around": 5.857, "median_bond_angstrom": 2.287}, "La": {"anions_around": 6.138, "median_bond_angstrom": 2.44}}, "largest_force_left_ev_angstrom": 0.062, "structure_from_learned_potential": {"lattice_angstrom": [[11.61, 0.0, 0.0], [0.0, 11.61, 0.0], [0.0, 0.0, 11.61]], "sites_fractional": [["La", 0.5662, 0.5132, 0.2021], ["La", 0.8442, 0.1973, 0.8179], ["O", 0.514, 0.9734, 0.2979], ["O", 0.7181, 0.603, 0.0937], ["La", 0.0929, 0.4448, 0.5753], ["O", 0.6066, 0.8784, 0.826], ["La", 0.7684, 0.3061, 0.4206], ["O", 0.9247, 0.5647, 0.5727], ["La", 0.7051, 0.988, 0.3776], ["La", 0.773, 0.8817, 0.7014], ["O", 0.9678, 0.865, 0.6002], ["O", 0.4625, 0.3237, 0.1003], ["La", 0.8767, 0.1622, 0.1554], ["La", 0.109, 0.9218, 0.2215], ["O", 0.8853, 0.409, 0.8181], ["O", 0.8337, 0.9993, 0.8852], ["O", 0.5227, 0.6899, 0.2917], ["Dy", 0.1817, 0.2321, 0.3613], ["O", 0.2579, 0.3347, 0.5113], ["O", 0.1605, 0.9874, 0.0232], ["La", 0.0032, 0.9028, 0.913], ["O", 0.9633, 0.8368, 0.089], ["O", 0.8491, 0.1338, 0.3668], ["O", 0.2586, 0.8552, 0.7454], ["O", 0.9007, 0.7395, 0.8036], ["O", 0.0197, 0.3401, 0.4135], ["O", 0.9598, 0.6498, 0.2493], ["O", 0.8129, 0.0869, 0.6354], ["La", 0.7961, 0.4329, 0.004], ["O", 0.6767, 0.523, 0.8494], ["Dy", 0.0527, 0.6605, 0.0714], ["La", 0.3656, 0.9907, 0.4336], ["La", 0.2649, 0.1943, 0.6693], ["La", 0.5934, 0.1469, 0.6341], ["O", 0.6073, 0.3534, 0.3114], ["Dy", 0.309, 0.4473, 0.1314], ["O", 0.4473, 0.6456, 0.7813], ["O", 0.4515, 0.5685, 0.0442], ["O", 0.3828, 0.4781, 0.3049], ["La", 0.9465, 0.7221, 0.4427], ["O", 0.637, 0.8375, 0.0705], ["La", 0.3198, 0.6541, 0.3913], ["La", 0.1765, 0.1946, 0.0468], ["O", 0.6285, 0.1504, 0.83], ["O", 0.6841, 0.6706, 0.6434], ["O", 0.6116, 0.1553, 0.4314], ["La", 0.0102, 0.4503, 0.2471], ["Dy", 0.5991, 0.717, 0.475], ["O", 0.846, 0.3522, 0.2116], ["O", 0.0928, 0.29, 0.7122], ["O", 0.4179, 0.7933, 0.5013], ["O", 0.7616, 0.2359, 0.0011], ["O", 0.1476, 0.6486, 0.5028], ["O", 0.4871, 0.5543, 0.5096], ["O", 0.4432, 0.2997, 0.704], ["Dy", 0.073, 0.4005, 0.8691], ["O", 0.1388, 0.5459, 0.7599], ["O", 0.0899, 0.1153, 0.2257], ["Dy", 0.6559, 0.0091, 0.973], ["La", 0.5492, 0.4905, 0.6891], ["La", 0.1056, 0.7341, 0.6957], ["La", 0.5903, 0.6913, 0.9336], ["O", 0.716, 0.0496, 0.1678], ["O", 0.2832, 0.8517, 0.2959], ["O", 0.9889, 0.4914, 0.031], ["O", 0.245, 0.3987, 0.9571], ["O", 0.2965, 0.1559, 0.8727], ["O", 0.1773, 0.0859, 0.4899], ["La", 0.2985, 0.6216, 0.9087], ["O", 0.367, 0.1837, 0.3361], ["La", 0.9779, 0.046, 0.5038], ["O", 0.2087, 0.6095, 0.1475], ["La", 0.4535, 0.3551, 0.4494], ["O", 0.4779, 0.0675, 0.0266], ["O", 0.9651, 0.9099, 0.3556], ["O", 0.0078, 0.2233, 0.9645], ["O", 0.4135, 0.0427, 0.6279], ["La", 0.4548, 0.8323, 0.1717], ["La", 0.3208, 0.9581, 0.9121], ["La", 0.5315, 0.17, 0.2154], ["La", 0.455, 0.8387, 0.6882], ["O", 0.1706, 0.3385, 0.1997], ["Dy", 0.8286, 0.5781, 0.7329], ["O", 0.6295, 0.9034, 0.5564], ["O", 0.3975, 0.7931, 0.9794], ["O", 0.1284, 0.7414, 0.9197], ["O", 0.7537, 0.7687, 0.3759], ["La", 0.4677, 0.2523, 0.9121], ["O", 0.655, 0.3463, 0.5817], ["La", 0.7902, 0.7677, 0.1788]]}, "structure_after_r2scan": {"lattice_angstrom": [[11.585, -0.15, -0.055], [-0.15, 11.428, -0.012], [-0.055, -0.012, 11.801]], "sites_fractional": [["La", 0.5696, 0.5221, 0.206], ["La", 0.8476, 0.1923, 0.8188], ["O", 0.5137, 0.9754, 0.2881], ["O", 0.7201, 0.6034, 0.09], ["La", 0.0926, 0.4416, 0.5761], ["O", 0.6075, 0.8775, 0.8244], ["La", 0.7713, 0.3125, 0.42], ["O", 0.9189, 0.5525, 0.5721], ["La", 0.7024, 0.9881, 0.3763], ["La", 0.7735, 0.8799, 0.7023], ["O", 0.9649, 0.8635, 0.5945], ["O", 0.4627, 0.329, 0.0976], ["La", 0.8799, 0.1594, 0.1593], ["La", 0.1072, 0.9222, 0.226], ["O", 0.8828, 0.4051, 0.8219], ["O", 0.8375, 0.9927, 0.8834], ["O", 0.5163, 0.695, 0.2958], ["Dy", 0.1838, 0.2332, 0.3604], ["O", 0.2598, 0.3322, 0.5139], ["O", 0.1672, 0.9882, 0.0301], ["La", 0.009, 0.8993, 0.916], ["O", 0.9649, 0.836, 0.0885], ["O", 0.8462, 0.1373, 0.3686], ["O", 0.2521, 0.8605, 0.7507], ["O", 0.9041, 0.7359, 0.7944], ["O", 0.024, 0.3393, 0.4112], ["O", 0.9555, 0.6509, 0.2514], ["O", 0.8194, 0.0888, 0.6378], ["La", 0.7949, 0.4294, 0.0065], ["O", 0.6726, 0.5158, 0.8479], ["Dy", 0.0547, 0.6602, 0.0808], ["La", 0.3704, 0.9923, 0.4297], ["La", 0.2689, 0.1947, 0.6714], ["La", 0.598, 0.149, 0.6322], ["O", 0.6095, 0.3581, 0.3108], ["Dy", 0.3111, 0.4553, 0.1333], ["O", 0.444, 0.6443, 0.7771], ["O", 0.4489, 0.5828, 0.0547], ["O", 0.3832, 0.4765, 0.3061], ["La", 0.9362, 0.7162, 0.4425], ["O", 0.6319, 0.8346, 0.0672], ["La", 0.3133, 0.654, 0.3885], ["La", 0.1796, 0.1979, 0.0482], ["O", 0.6345, 0.1464, 0.8251], ["O", 0.687, 0.6688, 0.6413], ["O", 0.6075, 0.1552, 0.4306], ["La", 0.0145, 0.4512, 0.2471], ["Dy", 0.5933, 0.7199, 0.4778], ["O", 0.8452, 0.3542, 0.2104], ["O", 0.0914, 0.2857, 0.7145], ["O", 0.4122, 0.7951, 0.5047], ["O", 0.7515, 0.2223, 0.0087], ["O", 0.1426, 0.6455, 0.5036], ["O", 0.4857, 0.5558, 0.509], ["O", 0.4484, 0.2981, 0.7076], ["Dy", 0.0706, 0.4009, 0.8683], ["O", 0.1353, 0.5463, 0.7569], ["O", 0.0866, 0.1165, 0.2253], ["Dy", 0.6628, 0.0079, 0.9742], ["La", 0.5471, 0.4915, 0.6863], ["La", 0.1015, 0.7356, 0.6908], ["La", 0.59, 0.6894, 0.9321], ["O", 0.738, 0.0213, 0.169], ["O", 0.2828, 0.8528, 0.2957], ["O", 0.9885, 0.4917, 0.0311], ["O", 0.2394, 0.4166, 0.9605], ["O", 0.3011, 0.1641, 0.8752], ["O", 0.1785, 0.0812, 0.481], ["La", 0.2941, 0.623, 0.9017], ["O", 0.3669, 0.1861, 0.3275], ["La", 0.9783, 0.0458, 0.5014], ["O", 0.2028, 0.6083, 0.1737], ["La", 0.4554, 0.3563, 0.4462], ["O", 0.4868, 0.0715, 0.0246], ["O", 0.9579, 0.9077, 0.3542], ["O", 0.0094, 0.2221, 0.9653], ["O", 0.4129, 0.0462, 0.6254], ["La", 0.4494, 0.8269, 0.1658], ["La", 0.3233, 0.9629, 0.9145], ["La", 0.5307, 0.1747, 0.2124], ["La", 0.4507, 0.8428, 0.6893], ["O", 0.1736, 0.339, 0.1993], ["Dy", 0.827, 0.5711, 0.7305], ["O", 0.6279, 0.9051, 0.5567], ["O", 0.3977, 0.7955, 0.9707], ["O", 0.1273, 0.7369, 0.9277], ["O", 0.7476, 0.762, 0.3746], ["La", 0.4834, 0.2527, 0.9123], ["O", 0.6576, 0.3508, 0.5782], ["La", 0.7895, 0.7788, 0.179]]}, "run_times": ["r²SCAN and HSE06 on the channel's crystal in our DFT code (4 atoms): 11 s on 16 vCPUs (Intel Xeon).", "melt, quench and vibrations of the glass with PET-MAD, 6 runs (90 atoms): 1,246 to 1,771 s each on 4 vCPUs (AMD EPYC).", "r²SCAN relaxation of the glass in our DFT code, 6 runs (90 atoms): 284 to 1,079 s each on 16 vCPUs (Intel Xeon).", "levels of the glass in our DFT code, once with HSE06 and twice with dielectric-dependent PBE0, 6 runs (90 atoms): 351 to 621 s each on 16 vCPUs (Intel Xeon).", "melt and quench of the insulator on the channel with PET-MAD, 10 runs (277 atoms): 611 to 4,599 s each on 16 vCPUs (AMD EPYC, Intel Xeon).", "r²SCAN relaxation of the stack in our DFT code, 10 runs (367 atoms): 597 to 1,580 s each on 16 vCPUs (Intel Xeon)."]}